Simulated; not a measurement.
{"formula": "K3Tm(PO4)2", "space_group": "P2_1/m", "property": "band gap under pressure", "method": {"name": "r²SCAN, from cells of slightly less and more volume with the shape and atoms relaxed, at 0 K", "program": "our DFT code", "known_error": "In our tests of r²SCAN on nine mostly stiff crystals without moments, the gap's dE/d ln V was on average 1.0 eV from the measured one and its dE/dP 7 meV per GPa, though a soft crystal's error per GPa can be many times that; none of those tests used our PAW files with 4f in the core."}, "notes": ["With 4f held in the core, the band edges are those of the other electrons, and the real crystal may have a 4f level between them.", "The remaining notes are on the crystal's structure and ground state.", "Tm is calculated as trivalent, with its 4f electrons held in the core, so their moment and levels are left out. Its PAW file is pslibrary's, regenerated with an added f projector that was set by agreement with VASP.", "Tm's empty 4f level may really lie below the conduction band, and narrow the gap.", "The gap in r²SCAN is usually too narrow, unless a real 4f level lies inside it."], "values": {"gap_slope_with_pressure_meV_per_GPa": 94.7, "gap_slope_with_log_volume_eV": -5.65, "least_direct_gap_slope_with_log_volume_eV": -5.57, "hydrostatic_bulk_modulus_GPa": 59.7}, "structure": {"cell": {"a": 7.355, "b": 5.594, "c": 9.275, "beta": 90.83}, "sites": [["K", "2e", 0.0033, 0.25, 0.1913], ["K", "2e", 0.2964, 0.25, 0.9199], ["K", "2e", 0.865, 0.25, 0.5869], ["Tm", "2e", 0.5073, 0.25, 0.2877], ["P", "2e", 0.3177, 0.25, 0.5725], ["P", "2e", 0.726, 0.25, 0.9083], ["O", "2e", 0.2152, 0.25, 0.4257], ["O", "2e", 0.52, 0.25, 0.535], ["O", "2e", 0.6674, 0.25, 0.0677], ["O", "2e", 0.9327, 0.25, 0.8964], ["O", "4f", 0.2685, 0.0252, 0.6613], ["O", "4f", 0.3522, 0.525, 0.168]], "relaxed_in": "r²SCAN", "starting_structure": "a calculated one from the Materials Project"}, "ground_state": {"method": "r²SCAN", "program": "our DFT code", "energy_above_hull_meV_per_atom": 0, "band_gap_eV": 6.05, "magnetic_order_without_4f_moments": "none"}, "notes_on_the_results": {"notes": ["With 2% less and more volume (steps of 0.02 in ln V), and the shape and atoms relaxed, the pressure changes by +1.28 and −1.10 GPa, which is a bulk modulus of 59.7 GPa. Each 1% of volume changes a by 0.51%, b by 0.30% and c by 0.19%, and the angles too.", "The r²SCAN gap changes by +108 meV when squeezed and by −118 meV when stretched, so dE/d ln V is −5.65 eV and dE/dP is 94.7 meV per GPa.", "The least direct gap changes by +109 meV when squeezed and by −114 meV when stretched, so its dE/d ln V is −5.57 eV and its dE/dP is 93.4 meV per GPa."]}, "run_times": {"this_property": ["Our DFT code, r²SCAN relaxation in a fixed cell, 9 runs (28 atoms, 100 k-points): from 13 s (3 steps) to 42 s (6 steps) on 16 vCPUs (AMD EPYC), summing to 4.2 min.", "Our DFT code, r²SCAN single point with band energies, 3 runs (28 atoms, 24 k-points, bands at 33 k-points): 13 to 14 s each on 16 vCPUs (AMD EPYC), summing to 40 s.", "Together these used 78 vCPU-minutes."]}}